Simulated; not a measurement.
{"formula": "W2O2(PO4)(P2O7)", "space_group": "P-1", "property": "surface energy and band edges", "of": {"face": "(0 1 1)", "termination": "half a plane of O, with O at 0.41 Å beneath it as cut"}, "method": {"name": "r²SCAN+U (U = 3 eV on W) on a slab", "program": "dft"}, "notes": ["The cut leaves half of one plane on each side, and a face that ends in a whole plane can have very different values.", "The cut breaks 2.4 W–O (1.93 Å) bonds per nm², for the two new faces together.", "In the slab's middle, the orbitals that have a U started from the crystal's own filling. Near its faces they went on from a thinner slab's, which had started from that too. The free atoms were slightly shaken. The outer ions' other fillings weren't searched, and one may lie lower.", "The slab is bare and stoichiometric. A learned potential (PET-OMat) chose its cut and starting positions, from which r²SCAN+U relaxed it, with its middle held.", "The values leave out spin–orbit coupling.", "The remaining notes are on the crystal's structure and ground state.", "The gap in r²SCAN+U may be too narrow, but a U on Mo or W can also open a gap in a crystal that is really a metal.", "The magnetic orders were compared without spin–orbit coupling, which is strong on W, and can change which is lowest.", "r²SCAN+U can choose the wrong magnetic order, or give one to a crystal that really has none.", "A U can give moments to a compound with one d electron that really has none, as it does the metal SrVO₃, and VO₂, whose ions really pair."], "caution": "Some of these results are doubtful; see the notes after them.", "structure": {"cell": {"a": 6.346, "b": 6.907, "c": 12.419, "alpha": 81.45, "beta": 87.1, "gamma": 76.13}, "sites": [["W", "2i", 0.1951, 0.1723, 0.1278], ["W", "2i", 0.2389, 0.1868, 0.6218], ["P", "2i", 0.1347, 0.3782, 0.354], ["P", "2i", 0.2614, 0.9912, 0.8785], ["P", "2i", 0.279, 0.7436, 0.3141], ["O", "2i", 0.0812, 0.8098, 0.3857], ["O", "2i", 0.0943, 0.5019, 0.6395], ["O", "2i", 0.1036, 0.8534, 0.875], ["O", "2i", 0.1614, 0.2135, 0.2784], ["O", "2i", 0.1442, 0.4206, 0.081], ["O", "2i", 0.2182, 0.1691, 0.7899], ["O", "2i", 0.2379, 0.2786, 0.4606], ["O", "2i", 0.237, 0.0645, 0.9901], ["O", "2i", 0.2713, 0.8669, 0.2021], ["O", "2i", 0.2833, 0.5191, 0.2936], ["O", "2i", 0.3297, 0.9354, 0.626], ["O", "2i", 0.4814, 0.7282, 0.3767], ["O", "2i", 0.4916, 0.8559, 0.8712]], "relaxed_in": "r²SCAN+U (U = 3 eV on W)", "starting_structure": "a calculated one from the Alexandria database", "slab": {"atoms": 108, "thickness_A": 18.7, "surface_cell": {"a": 6.35, "b": 13.28, "gamma": 85.6}}}, "values": {"surface_energy_J_per_m2": null, "ionisation_energy_eV": null, "electron_affinity_eV": null}, "ground_state": {"method": "r²SCAN+U", "program": "dft", "energy_above_hull_meV_per_atom": 1, "magnetic_order": "ferromagnetic", "kind_of_order_is_decided_in_this_method": false}, "notes_on_the_results": {"notes": ["The slab, or the cell that it's set against, may not have kept the crystal's state of spins and orbitals. So its figures are unreliable, and none is given as a value.", "The remaining notes are on the crystal's structure and ground state.", "The magnetic order is undecided, since the lowest states are too close to rank with confidence.", "The gap depends on the order: in r²SCAN+U and on the same k-points, another state, with opposed spins and no net moment, has a gap that is 0.13 eV wider."], "on_the_method": {"known_error": "None applies, since it gives no value."}}, "run_times": {"this_property": ["The learned potential PET-OMat, first guess at the structure, which DFT may not use (36 atoms): 9 s on 4 vCPUs (Intel Xeon).", "The learned potential PET-OMat, screening and relaxations of candidate slabs, 5 runs: from 2.0 min (at most 96 atoms, 1 face) to 13 min (at most 200 atoms, 8 faces) on 16 vCPUs, summing to 31 min.", "r²SCAN+U relaxation in a fixed cell, 11 runs (spin-polarised): from 98 s (36 atoms, 24 k-points, 8 steps) to 15 min (108 atoms, 8 k-points, cell with vacuum, 12 steps) on 16 vCPUs, summing to 62 min.", "r²SCAN+U single point, 17 runs (spin-polarised): from 22 s (36 atoms, 24 k-points) to 63 min (108 atoms, 45 k-points, cell with vacuum) on 16 vCPUs, summing to 1.7 h.", "r²SCAN+U single point with band energies, 4 runs (spin-polarised): from 24 s (36 atoms, 18 k-points, bands at 1 k-point) to 9.9 min (108 atoms, 10 k-points, bands at 17 k-points, cell with vacuum) on 16 vCPUs, summing to 19 min.", "HSE06 single point with band energies, 2 runs (36 atoms, 18 k-points, bands at 3 k-points, spin-polarised): 72 s to 2.2 min each on 32 vCPUs (Intel Xeon).", "PBEsol+U single point, 2 runs (36 atoms, 6 k-points, spin-polarised): 18 to 20 s each on 4 vCPUs (AMD EPYC).", "PBEsol+U search for the lowest filling of the orbitals (36 atoms, 6 k-points, spin-polarised, light settings): 2.0 min on 4 vCPUs (AMD EPYC).", "HSE06 single point (36 atoms, 4 k-points, spin-polarised, cell with vacuum): 16 min on 16 vCPUs (Intel Xeon).", "HSE06 single point (72 atoms, 6 k-points, spin-polarised, cell with vacuum): 2.9 h on 32 vCPUs (Intel Xeon).", "Together these used 157 vCPU-hours.", "These runs were for 4 cuts of its faces together."]}}